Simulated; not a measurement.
{"formula": "TlCuSe2", "space_group": "I-42d", "property": "the band gap in LAK, TASK, mTASK or HLE17, semilocal stand-ins for a hybrid", "method": {"name": "a meta-GGA made for gaps, starting from the crystal as relaxed in r²SCAN", "program": "VASP 6.6.1", "settings": {"functional": "HLE17"}, "run_in": "HLE17", "in_general": "Each meta-GGA is self-consistent on the ground state's structure and magnetic order, without spin–orbit coupling. Against measured gaps, our mean signed errors for s–p semiconductors and for insulators over 4.5 eV were: TASK +0.1 and −0.5 eV, mTASK +0.4 and +0.5, LAK −0.2 and −2.4, HLE17 −0.3 and −1.7, and r²SCAN −0.6 and −2.5. All were low for oxides with empty d shells, and TASK averaged −0.7 in oxides and fluorides. VASP gives the levels, and our own scripts find the band edges. Any check in GPAW calls Libxc through a wrapper of our own for LAK and HLE17, and makes some of its PAW files afresh.", "caveats": ["HLE17's authors scaled its exchange and correlation empirically, partly to match semiconductors' measured band gaps, and this crystal may have been among those used."]}, "values": {"band_gap_in_HLE17_in_eV": 0, "excess_of_the_least_direct_gap_over_the_band_gap_in_HLE17_in_eV": null}, "structure": {"cell": {"a": 5.891, "c": 11.845}, "sites": [["Tl", "4a", 0, 0, 0], ["Cu", "4b", 0, 0, 0.5], ["Se", "8d", 0.2961, 0.25, 0.125]], "relaxed_in": "r²SCAN", "starting_structure": "a measured one from the Crystallography Open Database"}, "notes_on_the_results": {"notes": ["Band gap in HLE17, by VASP, on the structure that r²SCAN gave: none, or under 0.05 eV, as the valence and conduction bands touch or nearly do. The valence bands' top is at Γ, and the conduction bands' bottom at a point near k = (0, 0, 0.06). The bands cross or nearly do, for instance at Γ. It was run without spin, as the ground state has no moments, so a gap that needs moments, as a Mott insulator's does, would be missed. Here k is in the reciprocal axes of the conventional cell.", "Band gap in r²SCAN itself, by our DFT code in the ground state: none, or under 0.05 eV, as the valence and conduction bands touch or nearly do. The valence bands' top is at Γ, and the conduction bands' bottom at a point near k = (0, 0, 0.06). The bands cross or nearly do, for instance at Γ."]}, "run_times": {"this_calculation": ["VASP, HLE17 ground state and band-edge search (8 atoms, 147 k-points): 14 min on 16 vCPUs (Intel Xeon)."]}}